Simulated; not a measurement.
{"series": "Capture at the (+1/0) level of Mn on a group-IV site, in several hosts", "what_changes": "the host", "about": "These values are gathered from the members' own records, and the series may have further members that aren't given here. A pair of members is compared in the methods that have both. The methods disagree on it if two put it in opposite orders, each by more than any stated margin, and it's otherwise too close to tell if one is within that margin. Signs are counted likewise. A percentage is null where the mean size is within the margin. Agreement between methods doesn't show that they're right.", "quantities": [{"quantity": "the level above the valence band, in eV", "methods_and_checks": ["DFT, in supercells of 120 to 224 sites, with the screened hybrid HSE06, r²SCAN with 1/ε∞ of exact exchange (DD-r²SCAN), the middle-range hybrid HISS and plain r²SCAN. Each has its own band edges and its own curves, along the line between the two charges' minima. A small v is a vacancy. HSE06's levels passed their lab check, missing 55 measured ones, mostly in Si, Ge and GaN, by 0.13 eV on average (10% of the gap), while HISS's and r²SCAN's failed it. HSE06's differences within a host missed by 0.14 eV, nearly their own mean size, its only three in oxides were about 0.4 eV too shallow, and no gate oxide or silicon nitride was checked."], "members": [{"member": "Mn_Si in SiGe, ordered as zinc blende (the real alloy is random)", "note": "Its own record has further notes. It's outside the gap in r²SCAN.", "HSE06": 0.09, "DD-r²SCAN": 0.11, "HISS": 0.19, "r²SCAN": -0.04}, {"member": "Mn_Si in silicon", "note": "Its own record has further notes.", "HSE06": 0.27, "DD-r²SCAN": 0.27, "HISS": 0.41, "r²SCAN": 0.14}, {"member": "Mn_Si in 3C-SiC", "note": "Its own record has further notes.", "HSE06": 1.14, "DD-r²SCAN": 1.31, "HISS": 1.23, "r²SCAN": 1.08}, {"member": "Mn_Si in 4H-SiC", "note": "It lies on the hexagonal site of Si.", "HSE06": 1.04, "DD-r²SCAN": 1.18, "HISS": 1.11}, {"member": "Mn_C in diamond", "HSE06": 1.4, "DD-r²SCAN": 1.63, "HISS": 1.62, "r²SCAN": 1.04}]}, {"quantity": "the mean of the two charges' relaxation energies, in eV", "methods_and_checks": ["DFT, in supercells of 120 to 224 sites, with the screened hybrid HSE06, r²SCAN with 1/ε∞ of exact exchange (DD-r²SCAN), the middle-range hybrid HISS and plain r²SCAN. Each has its own band edges and its own curves, along the line between the two charges' minima. A small v is a vacancy. These missed their lab check: 20 in HSE06, mostly in GaN, were too large by 0.17 eV on average (53% of their mean), as an offset and not a factor, though changes within a host were good to 28%."], "members": [{"member": "Mn_Si in SiGe, ordered as zinc blende (the real alloy is random)", "note": "Its own record has further notes.", "HSE06": 0.07, "DD-r²SCAN": 0.06, "HISS": 0.11, "r²SCAN": 0.02}, {"member": "Mn_Si in silicon", "note": "Its own record has further notes.", "HSE06": 0.11, "DD-r²SCAN": 0.1, "HISS": 0.13, "r²SCAN": 0.06}, {"member": "Mn_Si in 3C-SiC", "note": "Its own record has further notes.", "HSE06": 0.37, "DD-r²SCAN": 0.36, "HISS": 0.34, "r²SCAN": 0.35}, {"member": "Mn_Si in 4H-SiC", "note": "It lies on the hexagonal site of Si.", "DD-r²SCAN": 0.37, "HISS": 0.35, "r²SCAN": 0.35}, {"member": "Mn_C in diamond", "HSE06": 0.06, "DD-r²SCAN": 0.06, "HISS": 0.06, "r²SCAN": 0.06}]}, {"quantity": "the classical barrier to capturing an electron, in eV, where the level is in the gap and the curves give one under 2.5", "methods_and_checks": ["DFT, in supercells of 120 to 224 sites, with the screened hybrid HSE06, r²SCAN with 1/ε∞ of exact exchange (DD-r²SCAN), the middle-range hybrid HISS and plain r²SCAN. Each has its own band edges and its own curves, along the line between the two charges' minima. A small v is a vacancy. These missed their lab check: half of 16 in HSE06 were 0.12 to 2.3 eV where the measured activation energy is under 0.09, so a high one doesn't show that the real capture is slow."], "members": [{"member": "Mn_Si in SiGe, ordered as zinc blende (the real alloy is random)", "note": "Its own record has further notes. HSE06's and HISS's rest on an extended curve."}, {"member": "Mn_Si in silicon", "note": "Its own record has further notes. HSE06's, DD-r²SCAN's and HISS's rest on an extended curve."}, {"member": "Mn_Si in 3C-SiC", "note": "Its own record has further notes. HSE06's, DD-r²SCAN's, HISS's and r²SCAN's rest on an extended curve.", "r²SCAN": 0.05}, {"member": "Mn_Si in 4H-SiC", "note": "It lies on the hexagonal site of Si. HSE06's, DD-r²SCAN's and r²SCAN's rest on an extended curve."}, {"member": "Mn_C in diamond", "note": "HSE06's is over 2.5."}]}, {"quantity": "the classical barrier to capturing a hole, in eV, where the level is in the gap and the curves give one under 2.5", "methods_and_checks": ["DFT, in supercells of 120 to 224 sites, with the screened hybrid HSE06, r²SCAN with 1/ε∞ of exact exchange (DD-r²SCAN), the middle-range hybrid HISS and plain r²SCAN. Each has its own band edges and its own curves, along the line between the two charges' minima. A small v is a vacancy. These missed their lab check: half of 16 in HSE06 were 0.12 to 2.3 eV where the measured activation energy is under 0.09, so a high one doesn't show that the real capture is slow."], "members": [{"member": "Mn_Si in SiGe, ordered as zinc blende (the real alloy is random)", "note": "Its own record has further notes. DD-r²SCAN's and HISS's rest on an extended curve.", "HSE06": 0.0, "DD-r²SCAN": 0.0, "HISS": 0.02}, {"member": "Mn_Si in silicon", "note": "Its own record has further notes. HSE06's, DD-r²SCAN's, HISS's and r²SCAN's rest on an extended curve.", "HSE06": 0.06, "DD-r²SCAN": 0.07, "r²SCAN": 0.01}, {"member": "Mn_Si in 3C-SiC", "note": "Its own record has further notes."}, {"member": "Mn_Si in 4H-SiC", "note": "It lies on the hexagonal site of Si."}, {"member": "Mn_C in diamond", "note": "HSE06's is over 2.5."}]}]}